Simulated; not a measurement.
{"formula": "Ti3Ni2", "space_group": "Pmmm", "property": "Bader charges", "method": {"name": "r²SCAN, with Bader's analysis of the density", "program": "our DFT code", "known_error": "In our tests on over 100 crystals, our DFT code's and VASP's mean charges of an element differed by 0.01 e in the median, and by about 0.3 e at most, in perchlorates, where our DFT code's match a calculation with all the electrons."}, "notes": ["Sites are numbered by element in the order of the structure's list, and are given only where an element's atoms differ by 0.05 e or more.", "A Bader charge is not an oxidation state: in a salt it's usually smaller, and in an alloy it also counts how the atoms share the space.", "Our own script averages the atoms' charges, and gives any maximum of the density on a bond between two like atoms of a non-metal or metalloid to those atoms.", "Electrons between the atoms, as in an electride, count as an atom's unless the density has a maximum there."], "structure": {"cell": {"a": 2.912, "b": 5.902, "c": 16.399}, "sites": [["Ti", "1a", 0, 0, 0], ["Ti", "1e", 0, 0.5, 0], ["Ti", "2p", 0.5, 0.2363, 0.5], ["Ti", "4v", 0.5, 0.2437, 0.1198], ["Ti", "4v", 0.5, 0.2632, 0.3106], ["Ni", "2q", 0, 0, 0.2281], ["Ni", "2q", 0, 0, 0.3906], ["Ni", "2r", 0, 0.5, 0.2063], ["Ni", "2r", 0, 0.5, 0.4194]], "relaxed_in": "r²SCAN", "starting_structure": "a calculated one from the Alexandria database"}, "values": {"mean_charges_e": {"Ti": 0.9, "Ni": -1.35}, "charges_of_unlike_sites_e": {"Ti1": 0.29, "Ti2": 0.25, "Ti3": 1.32, "Ti4": 0.57, "Ti5": 1.33, "Ni1": -1.28, "Ni2": -1.33, "Ni3": -1.46, "Ni4": -1.31}, "mean_basin_volumes_Å3": {"Ti": 12.3, "Ni": 16.8}}, "ground_state": {"method": "r²SCAN", "program": "our DFT code", "energy_above_hull_meV_per_atom": 52, "magnetic_order": "none"}, "notes_on_the_results": {"notes": ["The remaining notes are on the crystal's structure and ground state.", "The crystal's relaxation began in space group P4/mmm with 10 atoms in the primitive cell, and didn't keep that symmetry."]}, "run_times": {"this_property": ["Our DFT code, r²SCAN single point with Bader charges (40 atoms, 256 k-points): 3.4 min on 16 vCPUs (AMD EPYC)."]}}